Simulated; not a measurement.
{"formula": "La2Rh2In3", "space_group": "C2/m", "property": "electric field gradients and quadrupole couplings", "method": {"name": "r²SCAN", "program": "dft", "known_error": "In our tests on 74 crystals, 83 quadrupole couplings of various elements lay typically 10% from the measured ones, and within 25% four times in five, though small ones can be far off."}, "notes": ["The gradients are for atoms at rest. Vzz is the tensor's principal value of largest size. A coupling is the size of eQVzz/h, for the isotope's tabulated quadrupole moment Q (Stone, IAEA, INDC(NDS)-0833, 2021). A site's number counts its element's sites in the structure's order.", "Spin–orbit coupling is left out, which can move the gradients at and beside In. In our tests it moved some heavy elements' by next to nothing, and Bi's in Bi₂Se₃ by over half."], "caution": "Some of these results are doubtful; see the notes after them.", "values": {"sites": {"La": {"Vzz_1e21_V_per_m2": -7.52, "asymmetry": 0.81, "isotope": "139La", "quadrupole_coupling_size_MHz": 37.5, "highest_NQR_line_MHz": 7.47}, "Rh": {"Vzz_1e21_V_per_m2": 11.6, "asymmetry": 0.03}, "In1": {"Vzz_1e21_V_per_m2": 13.9, "asymmetry": 0.99, "isotope": "115In", "quadrupole_coupling_size_MHz": 259, "highest_NQR_line_MHz": 39.4}, "In2": {"Vzz_1e21_V_per_m2": 7.05, "asymmetry": 0.81, "Vzz_axis": "at 69° to its shortest bond (to Rh)", "isotope": "115In", "quadrupole_coupling_size_MHz": 132, "highest_NQR_line_MHz": 20.7}}}, "structure": {"cell": {"a": 10.303, "b": 4.508, "c": 7.671, "beta": 112.85}, "sites": [["La", "4i", 0.3587, 0, 0.2186], ["Rh", "4i", 0.3716, 0, 0.7918], ["In", "2a", 0, 0, 0], ["In", "4i", 0.1363, 0, 0.4457]], "relaxed_in": "r²SCAN", "starting_structure": "a calculated one from the Alexandria database"}, "ground_state": {"method": "r²SCAN", "program": "dft", "energy_above_hull_meV_per_atom": 56, "magnetic_order": "none"}, "notes_on_the_results": {"notes": ["By Löwdin's projections, In1's p orbital along the axis of Vzz holds 0.66 electrons, and the two across it 0.80 each on average; In2's p orbital along the axis of Vzz holds 0.68 electrons, and the two across it 0.72 each on average. These counts move charge from anions to cations, so they compare only between sites with like neighbours, and to about 0.03 electron. In our tests an imbalance of under 0.2 electron followed the gradient poorly.", "At La and Rh, a coarser mesh of k-points may change the gradient by up to a quarter, or by 0.04 × 10²¹ V/m² where it is small.", "Where the asymmetry is near 1, Vzz's sign and axis say little."]}, "run_times": {"this_property": ["r²SCAN single point with electric field gradients, 2 runs (7 atoms): 21 s (1,176 k-points) and 31 s (2,673 k-points) on 16 vCPUs (AMD EPYC).", "r²SCAN single point (7 atoms, 576 k-points): 22 s on 16 vCPUs (AMD EPYC).", "Together these used 20 vCPU-minutes."]}}